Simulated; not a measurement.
{"formula": "Co2HfGa", "space_group": "P4/mmm", "property": "magnetic ground state among collinear orders", "method": {"name": "r²SCAN", "program": "dft", "known_error": "On metals of V to Ni other than oxides and halides in our tests, it told rightly whether a magnet has a net moment or is an antiferromagnet in 82 of 96, made strong magnets' net moments 14% too large on average, and gave moments to 13 of 22 that have no magnetic order. Its competing phases and elements may have used any of our builds. Put on one zero, their energies agreed within 0.13 meV per atom in nine of ten, but about one magnetic run in fifty ended in another state."}, "notes": ["The moments are spins alone, and a site's is that within a sphere whose radius is about 0.4 of its atom's shortest bond.", "The values with spin–orbit coupling rest on a further run, with no atom moved and the spins started along c. All the others leave it out.", "The polarisation is averaged over about 0.1 eV.", "Moments that are too large can reverse the polarisation's sign, as they do in iron.", "r²SCAN puts the magnetic metals Cr, Fe and Co too low in energy beside many of their compounds, so one that has been made can seem unstable, most of all where that element is among its competing phases.", "In our tests r²SCAN made most magnetic metals' net moments too large, a few by over half. A weak moment can be several times too large, and even a large one may not be real."], "caution": "Some of these results are doubtful; see the notes after them.", "values": {"magnetic_order": "ferromagnetic", "kind_of_order_is_decided_in_this_method": true, "net_moment_μB_per_formula_unit": 1.04, "magnetisation_T": 0.22, "site_moments_μB": {"Co": 0.83, "Hf": -0.2}, "spin_polarisation_at_fermi_level_percent": 89, "with_spin_orbit": {"sizes_of_spin_moments_μB": {"Co": 0.83, "Hf": 0.19}, "net_spin_moment_μB_per_formula_unit": 1.05}, "without_it_on_the_same_k_points": {"sizes_of_spin_moments_μB": {"Co": 0.83, "Hf": 0.2}, "net_spin_moment_μB_per_formula_unit": 1.04}, "list_of_orders": [{"order": "parallel spins", "energy_meV_per_magnetic_atom": 0}, {"order": "spins opposed in none of the Co–Co pairs at 2.95 Å, all at 3.12 Å and none at 4.18 Å (1.0 μB on Co)", "energy_meV_per_magnetic_atom": 3.1}, {"order": "spins opposed in none of the Co–Co pairs at 2.95 Å, half at 3.12 Å and none at 4.18 Å", "energy_meV_per_magnetic_atom": 7.0}, {"order": "spins opposed in 1/4 of the Co–Co pairs at 2.95 Å, none at 3.12 Å and half at 4.18 Å", "energy_meV_per_magnetic_atom": 27}, {"order": "spins opposed in all of the Co–Co pairs at 2.95 Å, none at 3.12 Å and none at 4.18 Å", "energy_meV_per_magnetic_atom": 98}]}, "measured": ["Measured on Co2HfGa (Fm-3m): saturation moment per atom 0.15 μB.", "Measured on Co2HfGa (Heusler): saturation moment per atom 0.15 μB.", "Measured on Co2HfGa (Fm-3m): saturation moment per atom 0.135 μB (at 4.2 or 5 K)."], "structure": {"cell": {"a": 4.179, "c": 3.115}, "sites": [["Co", "2e", 0, 0.5, 0.5], ["Hf", "1a", 0, 0, 0], ["Ga", "1c", 0.5, 0.5, 0]], "relaxed_in": "r²SCAN", "starting_structure": "a calculated one from the Open Quantum Materials Database"}, "ground_state": {"method": "r²SCAN", "program": "dft", "energy_above_hull_meV_per_atom": 144}, "notes_on_the_results": {"notes": ["By their coarse meshes of k-points, the list's energies can be several meV off.", "The crystal lies 144 meV per atom above another structure of this formula, one from the Materials Project in space group Fm-3m.", "This is the lowest state found from 12 collinear starts. The list's distances and energies, per Co, are from rougher runs with fewer k-points, on the structure relaxed from parallel spins. With the two compared states relaxed and with the full k-points, the best other state lies 4.0 meV per Co higher. The list leaves out further states, from +32 up."]}}